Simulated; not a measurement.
{"formula": "Y2O3", "space_group": "P-3m1", "property": "point defect", "of": {"defect": "interstitial Li"}, "method": {"name": "r²SCAN supercell at one k-point, searched from several starting structures in PBEsol, corrected for its size, and set against HSE06's band edges", "program": "VASP 6.6.1, with our DFT code for the band edges and the permittivity, and pydefect 0.10.1 for the correction", "known_error": "This sort of defect wasn't checked systematically, but donors' levels deeper than 0.1 eV were 0.4 eV from measured ones on average, and anion vacancies' 0.6 eV; formation energies were 0.5 eV off for Schottky and Frenkel pairs, nearly all in halides, and a like calculation of neutral oxygen vacancies was 0.8 eV off."}, "notes": ["Charges from +1 to −1 were calculated, in a supercell of 70 atoms whose images lie 9.7 Å apart. There, at one mean-value k-point, away from Γ, VASP relaxed nine defect structures with PBEsol, and then, with r²SCAN, the best at each charge that the defect held. A relaxation stops, often at its first step in the second functional, once it is predicted to gain under 4 meV more in the first or 8 meV in the second, and that gain is counted. One that runs out of steps may have up to 50 meV left. The size correction (after Kumagai and Oba) uses a static permittivity of 18.7 to 19.1 by axis.", "Only its likeliest places were calculated, so a lower one may have been missed. Only the nearest neighbours are listed, so longer bonds may be left out. HSE06 often makes so wide a gap too narrow, by a few tenths of an eV or, in the widest, by over 2 eV, so levels may lie further from one edge or both than is given, and one just inside the true gap may be missed. The edges' error also passes into the formation energies of charged states, and of those with a shallow or localised carrier.", "The remaining notes are on the crystal's structure and ground state.", "The gap in r²SCAN is typically 20 to 30% too narrow, by our tests."], "caution": "Some of these results are doubtful; see the notes after them.", "structure": {"cell": {"a": 3.656, "c": 5.847}, "sites": [["Y", "2d", "1/3", "2/3", 0.2492], ["O", "1a", 0, 0, 0], ["O", "2d", "1/3", "2/3", 0.6467]], "relaxed_in": "r²SCAN", "starting_structure": "a calculated one from the Open Quantum Materials Database"}, "values": {"host_band_gap_eV": 5.75, "stable_charges": [1], "further_charges_may_be_stable": true, "transition_levels": [], "formation_energy_with_fermi_level_at_valence_band_top_eV": {"+1": -2.75}, "formation_energy_with_fermi_level_in_mid_gap_eV": 0.12, "growth_for_these_energies": {"favours_the_defect": "most", "chemical_potentials_from_elements_at_0_K_eV": {"Li": 0.0}, "in_equilibrium_with": ["elemental Li"]}}, "ground_state": {"method": "r²SCAN", "program": "our DFT code", "energy_above_hull_meV_per_atom": 55, "magnetic_order": "none"}, "notes_on_the_results": {"notes": ["Aligned by the mean electrostatic potential, HSE06's valence-band top lies 0.73 eV below r²SCAN's, and its conduction-band bottom 0.32 eV above r²SCAN's, whose gap is 4.69 eV with the supercell's settings. Unless it is said below, a deep level stays put while those edges move, so its depth changes by that edge's shift.", "At a charge of +1, it has 6 O at 2.18 to 2.21 Å. At a charge of −1, it has 6 O at 2.07 to 2.34 Å.", "At a charge of −1 the defect has more electrons than its kind usually holds. The extra electrons may be trapped on the host's atoms beside it, and no run shows whether they would be lower if trapped far away.", "These further numbers aren't settled. A state at a charge of 0 isn't counted, since a carrier might trap itself more deeply. If it is counted, then by r²SCAN's own states, at +1, 0 and −1, the metastable (+1/0) lies 0.41 eV below the conduction-band bottom. At a charge of 0 the search for a trapped electron found one that is bound by 0.52 eV, but only 11% of it lies on its leading atom. The distortion that traps the electron costs 1.01 eV, so that its light would peak at 4.21 eV.", "A charge more negative than 0 would be unusual for this defect, and isn't counted. Whether a charge more negative than +1 is stable isn't known, since that turns on an energy that this method can't give.", "These numbers aren't settled, and are only for information. With the Fermi level at the valence-band top, the formation energy came out at 7.86 eV at a charge of −1. Counted from the valence-band top, the runs put the level (+1/−1) at 5.30 eV.", "With the Fermi level less than 2.75 eV above the valence-band top its energy is below zero, so it would form until it had pushed the Fermi level back.", "The remaining notes are on the crystal's structure and ground state.", "The crystal lies 55 meV per atom above another structure of this formula, a measured one (COD 1513300) in space group Ia-3."]}, "run_times": {"this_property": ["Our DFT code, r²SCAN single point (5 atoms, 196 k-points): 2 s on 4 vCPUs (AMD EPYC 9R45).", "Our DFT code, HSE06 single point with band energies (5 atoms, 100 k-points, bands at 2 k-points): 12 s on 16 vCPUs (AMD EPYC).", "Our DFT code, r²SCAN single point with band energies (5 atoms, 320 k-points, bands at 4 k-points): 6 s on 4 vCPUs (AMD EPYC).", "Our DFT code, r²SCAN DFPT Γ-point phonons, permittivity and Born charges with their ground state (5 atoms, 196 k-points, further k-points of its own for the field's response): 24 s on 4 vCPUs (Intel Xeon Platinum 8175M).", "pydefect, finite-size charge corrections, 15 runs: 2 to 4 s each on 4 vCPUs, summing to 39 s.", "Its runs, timed or not, include those on the perfect crystal, and any on an element, but not those behind its hull of competing phases."]}}